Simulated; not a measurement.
{"formula": "AgScSnSe4", "space_group": "Imma", "property": "optical response and colour of a metal", "method": {"name": "r²SCAN+rVV10", "program": "dft", "known_error": "In our tests on 21 metals, its reflectance near 633 nm missed the measured one by 4 percentage points in the median, but by 19 to 28 in copper, TiN and AuAl₂, and in an earlier test by 38 in VN."}, "notes": ["The spectrum is that of independent particles, without local fields or spin–orbit coupling. The free electrons' damping isn't calculated, but taken as 0.1 eV. The transitions between bands are smeared by 0.1 eV, and their lifetimes, which would smooth peaks and dips, are left out.", "A reflectance is a flat surface's at normal incidence, and the colour is that of its mirror reflection in daylight. They and ε are means over polarisations. The film is free-standing and has that mean ε, and the sunlight is AM1.5G. The sphere is far smaller than the wavelength, and a value for a range is a mean over photon energy.", "The remaining notes are on the crystal's structure and ground state.", "r²SCAN+rVV10 puts Cu's and Ag's filled d levels too high, so such a compound's gap is typically 0.6 to 1.1 eV too narrow, and can close."], "caution": "Some of these results are doubtful; see the notes after them.", "structure": {"cell": {"a": 7.874, "b": 8.018, "c": 11.218}, "sites": [["Ag", "4e", 0, 0.25, 0.636], ["Sc", "4c", 0.25, 0.25, 0.25], ["Sn", "4a", 0, 0, 0], ["Se", "8h", 0, 0.0199, 0.2406], ["Se", "8i", 0.2362, 0.25, 0.0061]], "relaxed_in": "r²SCAN+rVV10", "starting_structure": "a calculated one from the Alexandria database"}, "values": {"unscreened_plasma_energy_of_free_electrons_eV": null, "polarisation_of_plasmon_and_onset": "none, as they are those of the mean ε", "lowest_plasmon_eV": null, "interband_onset_eV": null, "reflectance_percent": {"450 nm": 32, "550 nm": 32, "633 nm": 29, "650 nm": 29}, "permittivity_at_633_nm": {"ε1": 10, "ε2": 3.8}, "interband_ε2": {"0.5 eV": 3.5, "0.75 eV": 2.9, "1 eV": 2.4, "1.25 eV": 2.6, "1.5 eV": 3.5, "2 eV": 3.9, "3 eV": 6.5, "5 eV": 9.9}, "colour_CIELAB": {"L*": 63, "a*": -3, "b*": 0, "C*": 3}, "sunlight_absorbed_by_an_opaque_piece_percent": 70, "daylight_through_a_10_nm_film_percent": 52, "width_of_hyperbolic_range_eV": 0.0, "absorption_of_a_small_sphere_in_water_um2_per_um3": {"400 to 700 nm": 7.6, "700 to 1350 nm": 2.2}, "mean_interband_ε2_from_800_to_2500_nm": 2.9}, "ground_state": {"method": "r²SCAN+rVV10", "program": "dft", "energy_above_hull_meV_per_atom": 20, "magnetic_order": "none"}, "notes_on_the_results": {"notes": ["In this method it is a semimetal, whose few free carriers depend on how the Fermi level is smeared. Their plasma energy comes out about 0.2 eV (0.3 along a, 0.2 along b and 0.2 along c), which is too rough to count as a value, and the plasmon gets none either.", "Up to 8 eV, the mean ε₂ of the transitions between bands has a local peak of 11 at 5.5 eV. It is already over 1 at 0.3 eV, the lowest energy that is looked at, so no onset is given.", "At 633 nm, depending on the polarisation, it reflects 30% along a, 32% along b and 27% along c, a contrast of 5 points.", "The absorption of a small sphere of it in water has no strong, clear peak between 0.5 and 5 eV, but rises to 36 μm² per μm³ by 5 eV. The sphere's plasmon needs ε₁ near −3.5 and a small ε₂.", "From 6.82 eV to 7.33 eV, ε₁ is negative for one polarisation and positive for another, and that is the widest of several such stretches. But to count as hyperbolic it has to be larger in size than ε₂ in both, and no such range is 0.05 eV wide. Within that stretch it comes nearest at 6.91 eV, where ε is 0.45 + 4.5i along a, −0.23 + 4.8i along b and −0.45 + 4.4i along c."]}, "run_times": {"this_property": ["r²SCAN+rVV10 single point with independent-particle optics (14 atoms, 192 k-points, 108 empty bands): 35 min on 16 vCPUs (AMD EPYC)."]}}